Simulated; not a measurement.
{"formula": "CaLa2FeO6", "space_group": "P-1", "property": "a calculation that gave no result", "of": {"calculation": "magnetocrystalline anisotropy", "settings": {"functional": "r2SCAN", "self-consistent": false}}, "method": {"name": "magnetocrystalline anisotropy, for the crystal as relaxed in r²SCAN+U (U = 2.5 eV on Fe)", "program": "dft"}, "notes": ["The remaining notes are on the crystal's structure and ground state.", "The crystal's structure is within 0.1 Å of space group R-3.", "In our tests on oxides, the gap in r²SCAN with a U missed measured ones by 0.5 eV on average, and was about as often too wide as too narrow.", "r²SCAN+U can choose the wrong magnetic order, or give one to a crystal that really has none.", "With a U, an order of the d orbitals can distort a crystal far more than it really does."], "structure": {"cell": {"a": 5.545, "b": 5.576, "c": 5.586, "alpha": 62.3, "beta": 62.54, "gamma": 62.58}, "sites": [["Ca", "1a", 0, 0, 0], ["La", "2i", 0.2572, 0.2595, 0.2567], ["Fe", "1h", 0.5, 0.5, 0.5], ["O", "2i", 0.1862, 0.7135, 0.3575], ["O", "2i", 0.2831, 0.6428, 0.8155], ["O", "2i", 0.3598, 0.186, 0.7147]], "relaxed_in": "r²SCAN+U (U = 2.5 eV on Fe)", "starting_structure": "a calculated one from the Materials Project"}, "ground_state": {"method": "r²SCAN+U", "program": "dft", "energy_above_hull_meV_per_atom": 93, "magnetic_order": "antiferromagnetic"}, "notes_on_the_results": {"notes": ["The anisotropy is not settled, since second variation comes out unstable, and self-consistent runs alone aren't made for an order of so low a symmetry. The finest k-mesh has 60 points, with a smearing of 0.05 eV. An unstable response may be the method's fault, or the calculated collinear order may be no minimum.", "The remaining notes are on the crystal's structure and ground state.", "The crystal's relaxation began in space group R-3 with 10 atoms in the primitive cell, and didn't keep that symmetry.", "Another structure of this formula, one from the Materials Project in space group P-1, lies 21 meV per atom below the crystal."]}, "run_times": {"this_calculation": ["r²SCAN single point with force-theorem magnetic anisotropy, stopped by an error, 3 runs (20 atoms, 32 k-points, spin-polarised): 54 to 92 s each on 16 vCPUs, summing to 3.4 min.", "r²SCAN single point, 2 runs (20 atoms, spin-polarised): 30 s (32 k-points) and 45 s (60 k-points) on 16 vCPUs (AMD EPYC).", "pymatgen, Ewald sums of magnetic dipoles: 1 s on 4 vCPUs (AMD EPYC).", "Together these used 74 vCPU-minutes."]}}